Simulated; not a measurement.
{"material": "amorphous Sm₀.₉Nb₀.₁O₁.₁₆N₀.₂₉ on GaN", "family": "amorphous insulators on GaN and silicon carbide", "design": {"channel": "GaN", "host": "Sm", "guest": "Nb", "share": 0.1, "nitrogen": 0.2}, "what": "one periodic stack of amorphous Sm₀.₉Nb₀.₁O₁.₁₆N₀.₂₉ and GaN(0001), with two interfaces", "formula": "Ga120Nb4Sm38H18N134O55", "method": "Quenched from the melt with the learned potential PET-MAD, and partly relaxed in r²SCAN (our DFT code) with the channel's inner planes held. The barriers use this stack's line-up, HSE06 edges for the channel, and dielectric-dependent PBE0 edges for the vibrating glass. The channel is two mirrored halves, whose backs are capped with hydrogen and face each other across a gap.", "check_against_measurements": {"summary": "Barriers for holes were compared with 18 photoemission values from three groups, mostly of simple oxides on GaN. A change of insulator within one group's values was 0.63 eV off, against 1.03 eV for predicting no change, but among the metal oxides alone it was hardly better than predicting no change. Barriers for electrons failed the same check (1.6 eV off, no better than no change), and oxynitrides, the interface's own dipole and the other properties are unchecked.", "properties": {"barrier for holes": {"bar": "missed, with an error in a change of 0.63 eV, where 0.5 was allowed and predicting no change gives 1.03", "least_change_taken_as_resolved": "0.65 eV"}}, "failed": {"barrier for electrons": "an error in a change of 1.63 eV, against a bar of 0.50 and 1.60 for predicting no change"}}, "known_limit": "Against 12 measured cases on GaN and SiC, ten of this method's conduction edges were within about 0.8 eV, as often high as low. MgO's was about 3 eV too low, and that of an oxide of Al and Ti 1.5 eV too high. So a change in the barrier for electrons between insulators was no better than predicting none. Where our DFT code holds a lanthanide's 4f shell in the core, it uses pslibrary's PAW files with an added f projector. That projector was set by agreement with VASP, so a repeat in VASP isn't wholly independent.", "caveats": ["The learned potential treated Sm as Y. DFT has Sm with its 4f shell in the core, so the edges leave out any 4f levels.", "By our own rule, a cell is partly crystallised if its cations' strongest Bragg peak is over half a perfect crystal's. Glassy ones have 0.15 to 0.4 of it, and some lie between.", "The hybrid's gaps of these glasses can miss those of real films by about 2 eV either way. Silica's is 9.9 eV against a measured 8.9 (Afanas'ev and Stesmans, 2000), and MgO's barriers on GaN are 2.3 eV for holes and 0.1 for electrons, against a measured 1.2 and 2.8 (Supardan and colleagues, 2019)."], "quench_ps": 13.8, "partly_crystallised": false, "strongest_bragg_peak_of_the_cations": 0.238, "barriers_ev": {"electrons": 1.036, "holes": -0.34}, "r2scan_gap_at_one_k_point_ev": 1.96, "largest_force_left_ev_angstrom": 0.352, "structure_from_learned_potential": {"lattice_angstrom": [[9.567, 5.524, 0.0], [-9.567, 5.524, 0.0], [0.0, 0.0, 47.257]], "sites_fractional": [["Ga", 0.983, 0.4864, 0.5991], ["Ga", 0.1784, 0.8245, 0.593], ["Ga", 0.9915, 0.9773, 0.5954], ["Ga", 0.1769, 0.3333, 0.5973], ["Ga", 0.3272, 0.6591, 0.5951], ["Ga", 0.3191, 0.1536, 0.5938], ["Ga", 0.5144, 0.4854, 0.592], ["Ga", 0.658, 0.8245, 0.5945], ["Ga", 0.5068, 0.0206, 0.5928], ["Ga", 0.6591, 0.3499, 0.5964], ["Ga", 0.8473, 0.6913, 0.5947], ["Ga", 0.836, 0.1679, 0.5872], ["N", 0.1578, 0.6473, 0.5809], ["N", 0.3347, 0.9979, 0.579], ["N", 0.1529, 0.1576, 0.5818], ["N", 0.3447, 0.4993, 0.5817], ["N", 0.4956, 0.8384, 0.5823], ["N", 0.487, 0.3133, 0.5773], ["N", 0.6692, 0.6671, 0.5797], ["N", 0.828, 0.994, 0.5817], ["N", 0.6761, 0.1836, 0.5803], ["N", 0.8312, 0.5092, 0.5821], ["N", 0.0179, 0.8342, 0.5772], ["N", 0.0071, 0.3336, 0.5821], ["Ga", 0.1648, 0.6638, 0.5396], ["Ga", 0.3325, 0.9998, 0.5383], ["Ga", 0.1648, 0.1656, 0.5399], ["Ga", 0.3351, 0.5, 0.5397], ["Ga", 0.4986, 0.8337, 0.5397], ["Ga", 0.4985, 0.3304, 0.5375], ["Ga", 0.6675, 0.6665, 0.5386], ["Ga", 0.8333, 0.9976, 0.5386], ["Ga", 0.6662, 0.1694, 0.5382], ["Ga", 0.8338, 0.5018, 0.5402], ["Ga", 0.0021, 0.8331, 0.5377], ["Ga", 0.0039, 0.3368, 0.5393], ["N", 0.0, 0.5, 0.5252], ["N", 0.1667, 0.8333, 0.5252], ["N", 0.0, 0.0, 0.5252], ["N", 0.1667, 0.3333, 0.5252], ["N", 0.3333, 0.6667, 0.5252], ["N", 0.3333, 0.1667, 0.5252], ["N", 0.5, 0.5, 0.5252], ["N", 0.6667, 0.8333, 0.5252], ["N", 0.5, 0.0, 0.5252], ["N", 0.6667, 0.3333, 0.5252], ["N", 0.8333, 0.6667, 0.5252], ["N", 0.8333, 0.1667, 0.5252], ["Ga", 0.0, 0.5, 0.4838], ["Ga", 0.1667, 0.8333, 0.4838], ["Ga", 0.0, 0.0, 0.4838], ["Ga", 0.1667, 0.3333, 0.4838], ["Ga", 0.3333, 0.6667, 0.4838], ["Ga", 0.3333, 0.1667, 0.4838], ["Ga", 0.5, 0.5, 0.4838], ["Ga", 0.6667, 0.8333, 0.4838], ["Ga", 0.5, 0.0, 0.4838], ["Ga", 0.6667, 0.3333, 0.4838], ["Ga", 0.8333, 0.6667, 0.4838], ["Ga", 0.8333, 0.1667, 0.4838], ["N", 0.1667, 0.6667, 0.4703], ["N", 0.3333, 1.0, 0.4703], ["N", 0.1667, 0.1667, 0.4703], ["N", 0.3333, 0.5, 0.4703], ["N", 0.5, 0.8333, 0.4703], ["N", 0.5, 0.3333, 0.4703], ["N", 0.6667, 0.6667, 0.4703], ["N", 0.8333, 1.0, 0.4703], ["N", 0.6667, 0.1667, 0.4703], ["N", 0.8333, 0.5, 0.4703], ["N", 0.0, 0.8333, 0.4703], ["N", 1.0, 0.3333, 0.4703], ["Ga", 0.1667, 0.6667, 0.4288], ["Ga", 0.3333, 1.0, 0.4288], ["Ga", 0.1667, 0.1667, 0.4288], ["Ga", 0.3333, 0.5, 0.4288], ["Ga", 0.5, 0.8333, 0.4288], ["Ga", 0.5, 0.3333, 0.4288], ["Ga", 0.6667, 0.6667, 0.4288], ["Ga", 0.8333, 1.0, 0.4288], ["Ga", 0.6667, 0.1667, 0.4288], ["Ga", 0.8333, 0.5, 0.4288], ["Ga", 0.0, 0.8333, 0.4288], ["Ga", 1.0, 0.3333, 0.4288], ["N", 0.0, 0.5, 0.4153], ["N", 0.1667, 0.8333, 0.4153], ["N", 0.0, 0.0, 0.4153], ["N", 0.1667, 0.3333, 0.4153], ["N", 0.3333, 0.6667, 0.4153], ["N", 0.3333, 0.1667, 0.4153], ["N", 0.5, 0.5, 0.4153], ["N", 0.6667, 0.8333, 0.4153], ["N", 0.5, 0.0, 0.4153], ["N", 0.6667, 0.3333, 0.4153], ["N", 0.8333, 0.6667, 0.4153], ["N", 0.8333, 0.1667, 0.4153], ["Ga", 0.0, 0.5, 0.3739], ["Ga", 0.1667, 0.8333, 0.3739], ["Ga", 0.0, 0.0, 0.3739], ["Ga", 0.1667, 0.3333, 0.3739], ["Ga", 0.3333, 0.6667, 0.3739], ["Ga", 0.3333, 0.1667, 0.3739], ["Ga", 0.5, 0.5, 0.3739], ["Ga", 0.6667, 0.8333, 0.3739], ["Ga", 0.5, 0.0, 0.3739], ["Ga", 0.6667, 0.3333, 0.3739], ["Ga", 0.8333, 0.6667, 0.3739], ["Ga", 0.8333, 0.1667, 0.3739], ["N", 0.1667, 0.6667, 0.3603], ["N", 0.3333, 1.0, 0.3603], ["N", 0.1667, 0.1667, 0.3603], ["N", 0.3333, 0.5, 0.3603], ["N", 0.5, 0.8333, 0.3603], ["N", 0.5, 0.3333, 0.3603], ["N", 0.6667, 0.6667, 0.3603], ["N", 0.8333, 1.0, 0.3603], ["N", 0.6667, 0.1667, 0.3603], ["N", 0.8333, 0.5, 0.3603], ["N", 0.0, 0.8333, 0.3603], ["N", 1.0, 0.3333, 0.3603], ["H", 0.3333, 1.0, 0.3388], ["H", 0.1667, 0.1667, 0.3388], ["H", 0.3333, 0.5, 0.3388], ["H", 0.5, 0.8333, 0.3388], ["H", 0.6667, 0.6667, 0.3388], ["H", 0.6667, 0.1667, 0.3388], ["H", 0.8333, 0.5, 0.3388], ["H", 0.0, 0.8333, 0.3388], ["H", 1.0, 0.3333, 0.3388], ["Ga", 0.0018, 0.5073, 0.9982], ["Ga", 0.1675, 0.8325, 0.0001], ["Ga", 0.0043, 0.9988, 0.9962], ["Ga", 0.1601, 0.3389, 0.9982], ["Ga", 0.3473, 0.6648, 0.999], ["Ga", 0.3339, 0.175, 0.0088], ["Ga", 0.4964, 0.517, 0.0006], ["Ga", 0.6445, 0.8118, 0.998], ["Ga", 0.4935, 0.008, 0.9991], ["Ga", 0.6711, 0.3376, 0.9998], ["Ga", 0.8334, 0.6682, 0.9997], ["Ga", 0.83, 0.168, 0.996], ["N", 0.1758, 0.668, 0.012], ["N", 0.3288, 0.004, 0.0151], ["N", 0.1623, 0.171, 0.0123], ["N", 0.324, 0.4936, 0.0155], ["N", 0.498, 0.8428, 0.0129], ["N", 0.5028, 0.3444, 0.0122], ["N", 0.6702, 0.6676, 0.0152], ["N", 0.8264, 0.9928, 0.0077], ["N", 0.6661, 0.168, 0.0126], ["N", 0.8356, 0.5037, 0.0137], ["N", 0.0007, 0.8349, 0.013], ["N", 0.9923, 0.333, 0.0121], ["Ga", 0.1681, 0.6661, 0.0541], ["Ga", 0.3329, 0.998, 0.0562], ["Ga", 0.1631, 0.1673, 0.0552], ["Ga", 0.3316, 0.499, 0.0558], ["Ga", 0.4998, 0.8345, 0.0546], ["Ga", 0.5035, 0.3377, 0.0555], ["Ga", 0.6682, 0.6675, 0.0557], ["Ga", 0.8317, 0.9987, 0.0529], ["Ga", 0.6673, 0.1665, 0.0542], ["Ga", 0.8346, 0.5012, 0.0547], ["Ga", 0.9998, 0.8335, 0.0544], ["Ga", 0.9984, 0.3335, 0.0539], ["N", 0.0, 0.5, 0.0685], ["N", 0.1667, 0.8333, 0.0685], ["N", 0.0, 0.0, 0.0685], ["N", 0.1667, 0.3333, 0.0685], ["N", 0.3333, 0.6667, 0.0685], ["N", 0.3333, 0.1667, 0.0685], ["N", 0.5, 0.5, 0.0685], ["N", 0.6667, 0.8333, 0.0685], ["N", 0.5, 0.0, 0.0685], ["N", 0.6667, 0.3333, 0.0685], ["N", 0.8333, 0.6667, 0.0685], ["N", 0.8333, 0.1667, 0.0685], ["Ga", 0.0, 0.5, 0.1099], ["Ga", 0.1667, 0.8333, 0.1099], ["Ga", 0.0, 0.0, 0.1099], ["Ga", 0.1667, 0.3333, 0.1099], ["Ga", 0.3333, 0.6667, 0.1099], ["Ga", 0.3333, 0.1667, 0.1099], ["Ga", 0.5, 0.5, 0.1099], ["Ga", 0.6667, 0.8333, 0.1099], ["Ga", 0.5, 0.0, 0.1099], ["Ga", 0.6667, 0.3333, 0.1099], ["Ga", 0.8333, 0.6667, 0.1099], ["Ga", 0.8333, 0.1667, 0.1099], ["N", 0.1667, 0.6667, 0.1235], ["N", 0.3333, 1.0, 0.1235], ["N", 0.1667, 0.1667, 0.1235], ["N", 0.3333, 0.5, 0.1235], ["N", 0.5, 0.8333, 0.1235], ["N", 0.5, 0.3333, 0.1235], ["N", 0.6667, 0.6667, 0.1235], ["N", 0.8333, 1.0, 0.1235], ["N", 0.6667, 0.1667, 0.1235], ["N", 0.8333, 0.5, 0.1235], ["N", 0.0, 0.8333, 0.1235], ["N", 1.0, 0.3333, 0.1235], ["Ga", 0.1667, 0.6667, 0.1649], ["Ga", 0.3333, 1.0, 0.1649], ["Ga", 0.1667, 0.1667, 0.1649], ["Ga", 0.3333, 0.5, 0.1649], ["Ga", 0.5, 0.8333, 0.1649], ["Ga", 0.5, 0.3333, 0.1649], ["Ga", 0.6667, 0.6667, 0.1649], ["Ga", 0.8333, 1.0, 0.1649], ["Ga", 0.6667, 0.1667, 0.1649], ["Ga", 0.8333, 0.5, 0.1649], ["Ga", 0.0, 0.8333, 0.1649], ["Ga", 1.0, 0.3333, 0.1649], ["N", 0.0, 0.5, 0.1784], ["N", 0.1667, 0.8333, 0.1784], ["N", 0.0, 0.0, 0.1784], ["N", 0.1667, 0.3333, 0.1784], ["N", 0.3333, 0.6667, 0.1784], ["N", 0.3333, 0.1667, 0.1784], ["N", 0.5, 0.5, 0.1784], ["N", 0.6667, 0.8333, 0.1784], ["N", 0.5, 0.0, 0.1784], ["N", 0.6667, 0.3333, 0.1784], ["N", 0.8333, 0.6667, 0.1784], ["N", 0.8333, 0.1667, 0.1784], ["Ga", 0.0, 0.5, 0.2198], ["Ga", 0.1667, 0.8333, 0.2198], ["Ga", 0.0, 0.0, 0.2198], ["Ga", 0.1667, 0.3333, 0.2198], ["Ga", 0.3333, 0.6667, 0.2198], ["Ga", 0.3333, 0.1667, 0.2198], ["Ga", 0.5, 0.5, 0.2198], ["Ga", 0.6667, 0.8333, 0.2198], ["Ga", 0.5, 0.0, 0.2198], ["Ga", 0.6667, 0.3333, 0.2198], ["Ga", 0.8333, 0.6667, 0.2198], ["Ga", 0.8333, 0.1667, 0.2198], ["N", 0.1667, 0.6667, 0.2334], ["N", 0.3333, 1.0, 0.2334], ["N", 0.1667, 0.1667, 0.2334], ["N", 0.3333, 0.5, 0.2334], ["N", 0.5, 0.8333, 0.2334], ["N", 0.5, 0.3333, 0.2334], ["N", 0.6667, 0.6667, 0.2334], ["N", 0.8333, 1.0, 0.2334], ["N", 0.6667, 0.1667, 0.2334], ["N", 0.8333, 0.5, 0.2334], ["N", 0.0, 0.8333, 0.2334], ["N", 1.0, 0.3333, 0.2334], ["H", 0.3333, 1.0, 0.255], ["H", 0.1667, 0.1667, 0.255], ["H", 0.3333, 0.5, 0.255], ["H", 0.5, 0.8333, 0.255], ["H", 0.6667, 0.6667, 0.255], ["H", 0.6667, 0.1667, 0.255], ["H", 0.8333, 0.5, 0.255], ["H", 0.0, 0.8333, 0.255], ["H", 1.0, 0.3333, 0.255], ["O", 0.6754, 0.3405, 0.9611], ["N", 0.1513, 0.9215, 0.8419], ["N", 0.6653, 0.993, 0.9092], ["Nb", 0.2879, 0.835, 0.7131], ["Sm", 0.8659, 0.012, 0.8082], ["Sm", 0.1205, 0.572, 0.6643], ["O", 0.7863, 0.367, 0.8205], ["N", 0.5246, 0.2758, 0.7675], ["Sm", 0.0884, 0.2818, 0.8693], ["Sm", 0.0391, 0.9688, 0.8791], ["Sm", 0.8025, 0.8702, 0.6652], ["O", 0.8431, 0.8168, 0.792], ["O", 0.0155, 0.589, 0.8401], ["O", 0.3687, 0.7962, 0.8653], ["O", 0.0314, 0.3465, 0.6887], ["O", 0.0403, 0.0209, 0.9575], ["O", 0.8555, 0.8124, 0.9066], ["O", 0.6686, 0.6398, 0.6748], ["O", 0.8779, 0.2777, 0.8772], ["Sm", 0.7048, 0.3302, 0.7386], ["Sm", 0.5, 0.8445, 0.8277], ["O", 0.5101, 0.6563, 0.807], ["N", 0.9225, 0.4377, 0.638], ["Nb", 0.7388, 0.0671, 0.8744], ["Sm", 0.8271, 0.4558, 0.8665], ["Sm", 0.4763, 0.8746, 0.6485], ["O", 0.539, 0.0799, 0.6315], ["O", 0.1611, 0.382, 0.9601], ["O", 0.2445, 0.0829, 0.7806], ["O", 0.4823, 0.993, 0.8009], ["N", 0.7448, 0.5538, 0.7364], ["Sm", 0.3492, 0.4911, 0.934], ["Sm", 0.6865, 0.7201, 0.8762], ["Sm", 0.2752, 0.0544, 0.9414], ["Sm", 0.3513, 0.9828, 0.8705], ["O", 0.7718, 0.1756, 0.7221], ["N", 0.3457, 0.3574, 0.8024], ["O", 0.1822, 0.2377, 0.738], ["Sm", 0.1809, 0.2782, 0.6771], ["Sm", 0.8156, 0.2368, 0.6755], ["Nb", 0.3053, 0.5222, 0.804], ["O", 0.5238, 0.5425, 0.9007], ["O", 0.6748, 0.386, 0.9027], ["O", 0.7072, 0.0041, 0.674], ["O", 0.1932, 0.4779, 0.7695], ["O", 0.4625, 0.043, 0.9622], ["N", 0.1754, 0.4538, 0.834], ["Sm", 0.624, 0.1605, 0.9327], ["Sm", 0.9786, 0.6427, 0.7389], ["N", 0.04, 0.0306, 0.6825], ["O", 0.1718, 0.849, 0.9618], ["Sm", 0.6583, 0.6522, 0.7695], ["O", 0.0418, 0.6841, 0.7837], ["O", 0.0032, 0.539, 0.9597], ["O", 0.9087, 0.1881, 0.7822], ["O", 0.3116, 0.9888, 0.6856], ["Sm", 0.189, 0.0654, 0.7174], ["Sm", 0.9997, 0.3901, 0.9315], ["O", 0.029, 0.1109, 0.8373], ["Sm", 0.6425, 0.4896, 0.9388], ["O", 0.6816, 0.3402, 0.6854], ["O", 0.6029, 0.7523, 0.7357], ["N", 0.4076, 0.8678, 0.7439], ["Sm", 0.4498, 0.311, 0.8883], ["Sm", 0.4624, 0.2002, 0.6589], ["Sm", 0.8498, 0.9891, 0.9343], ["O", 0.9492, 0.0991, 0.897], ["N", 0.587, 0.4345, 0.6281], ["O", 0.1636, 0.9111, 0.9058], ["Sm", 0.1179, 0.9052, 0.6542], ["Sm", 0.9636, 0.7441, 0.8215], ["Sm", 0.2349, 0.142, 0.8263], ["O", 0.281, 0.1155, 0.6321], ["O", 0.4438, 0.4797, 0.7486], ["O", 0.3673, 0.5137, 0.6902], ["Sm", 0.9932, 0.4643, 0.8011], ["O", 0.4364, 0.1199, 0.9074], ["N", 0.9085, 0.8339, 0.627], ["O", 0.3008, 0.7051, 0.8038], ["O", 0.8334, 0.1781, 0.9554], ["O", 0.7908, 0.6355, 0.8533], ["O", 0.5905, 0.073, 0.8541], ["O", 0.2267, 0.1953, 0.8773], ["O", 0.3752, 0.2682, 0.6929], ["Sm", 0.577, 0.208, 0.8131], ["O", 0.6146, 0.7911, 0.6331], ["O", 0.4008, 0.3239, 0.9372], ["N", 0.1721, 0.6394, 0.7128], ["O", 0.9183, 0.4287, 0.7539], ["Sm", 0.0028, 0.286, 0.7436], ["O", 0.0001, 0.5653, 0.9009], ["Sm", 0.0055, 0.7196, 0.9331], ["Sm", 0.2751, 0.8761, 0.7816], ["Sm", 0.6177, 0.9433, 0.7211], ["O", 0.2303, 0.363, 0.6351], ["O", 0.8181, 0.666, 0.9604], ["Sm", 0.5517, 0.4858, 0.7088], ["Sm", 0.4646, 0.5606, 0.6484], ["O", 0.1863, 0.4584, 0.9015], ["O", 0.4416, 0.2056, 0.8465], ["O", 0.3287, 0.6484, 0.6352], ["O", 0.2275, 0.817, 0.6307], ["O", 0.1544, 0.8685, 0.7359], ["O", 0.0024, 0.6865, 0.6746], ["Nb", 0.3563, 0.2854, 0.7677], ["Sm", 0.3551, 0.6105, 0.7318], ["N", 0.4937, 0.6504, 0.9703], ["Sm", 0.1742, 0.6098, 0.8689], ["Sm", 0.7949, 0.5371, 0.6576], ["N", 0.7259, 0.9167, 0.8489], ["O", 0.4397, 0.8164, 0.6913]]}, "structure_after_r2scan": {"lattice_angstrom": [[9.567, 5.524, 0.0], [-9.567, 5.524, 0.0], [0.0, 0.0, 47.257]], "sites_fractional": [["Ga", 0.9847, 0.4843, 0.5985], ["Ga", 0.182, 0.8271, 0.591], ["Ga", 0.9921, 0.9748, 0.5953], ["Ga", 0.1725, 0.333, 0.5962], ["Ga", 0.3276, 0.6587, 0.5942], ["Ga", 0.3186, 0.1555, 0.5942], ["Ga", 0.5155, 0.4851, 0.5917], ["Ga", 0.6571, 0.8232, 0.5938], ["Ga", 0.5081, 0.0203, 0.5916], ["Ga", 0.6587, 0.3458, 0.5957], ["Ga", 0.8477, 0.6888, 0.5938], ["Ga", 0.8361, 0.1689, 0.5876], ["N", 0.1582, 0.6474, 0.5803], ["N", 0.3373, 0.0033, 0.5783], ["N", 0.1527, 0.1573, 0.5817], ["N", 0.345, 0.4979, 0.5815], ["N", 0.4956, 0.8381, 0.5815], ["N", 0.4872, 0.3129, 0.5771], ["N", 0.6701, 0.6661, 0.5793], ["N", 0.8291, 0.9939, 0.5821], ["N", 0.6772, 0.1835, 0.5791], ["N", 0.8316, 0.5074, 0.5821], ["N", 0.0185, 0.8341, 0.5766], ["N", 0.0061, 0.3332, 0.5807], ["Ga", 0.1647, 0.6633, 0.5392], ["Ga", 0.3333, 0.0012, 0.538], ["Ga", 0.1648, 0.1655, 0.5399], ["Ga", 0.3352, 0.4996, 0.5396], ["Ga", 0.4985, 0.8337, 0.5395], ["Ga", 0.4983, 0.3301, 0.5374], ["Ga", 0.6673, 0.6662, 0.5384], ["Ga", 0.8334, 0.9979, 0.5388], ["Ga", 0.6668, 0.1696, 0.5379], ["Ga", 0.8337, 0.5016, 0.5401], ["Ga", 0.0022, 0.8333, 0.5372], ["Ga", 0.0034, 0.3363, 0.5389], ["N", 0.0, 0.5, 0.5252], ["N", 0.1667, 0.8333, 0.5252], ["N", 0.0, 0.0, 0.5252], ["N", 0.1667, 0.3333, 0.5252], ["N", 0.3333, 0.6667, 0.5252], ["N", 0.3333, 0.1667, 0.5252], ["N", 0.5, 0.5, 0.5252], ["N", 0.6667, 0.8333, 0.5252], ["N", 0.5, 0.0, 0.5252], ["N", 0.6667, 0.3333, 0.5252], ["N", 0.8333, 0.6667, 0.5252], ["N", 0.8333, 0.1667, 0.5252], ["Ga", 0.0, 0.5, 0.4838], ["Ga", 0.1667, 0.8333, 0.4838], ["Ga", 0.0, 0.0, 0.4838], ["Ga", 0.1667, 0.3333, 0.4838], ["Ga", 0.3333, 0.6667, 0.4838], ["Ga", 0.3333, 0.1667, 0.4838], ["Ga", 0.5, 0.5, 0.4838], ["Ga", 0.6667, 0.8333, 0.4838], ["Ga", 0.5, 0.0, 0.4838], ["Ga", 0.6667, 0.3333, 0.4838], ["Ga", 0.8333, 0.6667, 0.4838], ["Ga", 0.8333, 0.1667, 0.4838], ["N", 0.1667, 0.6667, 0.4703], ["N", 0.3333, 1.0, 0.4703], ["N", 0.1667, 0.1667, 0.4703], ["N", 0.3333, 0.5, 0.4703], ["N", 0.5, 0.8333, 0.4703], ["N", 0.5, 0.3333, 0.4703], ["N", 0.6667, 0.6667, 0.4703], ["N", 0.8333, 1.0, 0.4703], ["N", 0.6667, 0.1667, 0.4703], ["N", 0.8333, 0.5, 0.4703], ["N", 0.0, 0.8333, 0.4703], ["N", 1.0, 0.3333, 0.4703], ["Ga", 0.1667, 0.6667, 0.4288], ["Ga", 0.3333, 1.0, 0.4288], ["Ga", 0.1667, 0.1667, 0.4288], ["Ga", 0.3333, 0.5, 0.4288], ["Ga", 0.5, 0.8333, 0.4288], ["Ga", 0.5, 0.3333, 0.4288], ["Ga", 0.6667, 0.6667, 0.4288], ["Ga", 0.8333, 1.0, 0.4288], ["Ga", 0.6667, 0.1667, 0.4288], ["Ga", 0.8333, 0.5, 0.4288], ["Ga", 0.0, 0.8333, 0.4288], ["Ga", 1.0, 0.3333, 0.4288], ["N", 0.0, 0.5, 0.4153], ["N", 0.1667, 0.8333, 0.4153], ["N", 0.0, 0.0, 0.4153], ["N", 0.1667, 0.3333, 0.4153], ["N", 0.3333, 0.6667, 0.4153], ["N", 0.3333, 0.1667, 0.4153], ["N", 0.5, 0.5, 0.4153], ["N", 0.6667, 0.8333, 0.4153], ["N", 0.5, 0.0, 0.4153], ["N", 0.6667, 0.3333, 0.4153], ["N", 0.8333, 0.6667, 0.4153], ["N", 0.8333, 0.1667, 0.4153], ["Ga", 0.0, 0.5, 0.3739], ["Ga", 0.1667, 0.8333, 0.3739], ["Ga", 0.0, 0.0, 0.3739], ["Ga", 0.1667, 0.3333, 0.3739], ["Ga", 0.3333, 0.6667, 0.3739], ["Ga", 0.3333, 0.1667, 0.3739], ["Ga", 0.5, 0.5, 0.3739], ["Ga", 0.6667, 0.8333, 0.3739], ["Ga", 0.5, 0.0, 0.3739], ["Ga", 0.6667, 0.3333, 0.3739], ["Ga", 0.8333, 0.6667, 0.3739], ["Ga", 0.8333, 0.1667, 0.3739], ["N", 0.1667, 0.6667, 0.3603], ["N", 0.3333, 1.0, 0.3603], ["N", 0.1667, 0.1667, 0.3603], ["N", 0.3333, 0.5, 0.3603], ["N", 0.5, 0.8333, 0.3603], ["N", 0.5, 0.3333, 0.3603], ["N", 0.6667, 0.6667, 0.3603], ["N", 0.8333, 1.0, 0.3603], ["N", 0.6667, 0.1667, 0.3603], ["N", 0.8333, 0.5, 0.3603], ["N", 0.0, 0.8333, 0.3603], ["N", 1.0, 0.3333, 0.3603], ["H", 0.3333, 1.0, 0.3388], ["H", 0.1667, 0.1667, 0.3388], ["H", 0.3333, 0.5, 0.3388], ["H", 0.5, 0.8333, 0.3388], ["H", 0.6667, 0.6667, 0.3388], ["H", 0.6667, 0.1667, 0.3388], ["H", 0.8333, 0.5, 0.3388], ["H", 0.0, 0.8333, 0.3388], ["H", 1.0, 0.3333, 0.3388], ["Ga", 0.0056, 0.5057, 0.0005], ["Ga", 0.168, 0.8349, 0.0011], ["Ga", 0.9996, 0.9963, 0.9972], ["Ga", 0.1589, 0.3299, 0.9994], ["Ga", 0.3481, 0.6677, 0.0001], ["Ga", 0.3507, 0.1691, 0.0019], ["Ga", 0.4976, 0.5161, 0.0011], ["Ga", 0.6449, 0.8123, 0.0002], ["Ga", 0.49, 0.0149, 0.0014], ["Ga", 0.676, 0.3451, 0.9987], ["Ga", 0.8325, 0.6695, 0.002], ["Ga", 0.8251, 0.1627, 0.9977], ["N", 0.1774, 0.6701, 0.013], ["N", 0.3251, 0.9983, 0.0176], ["N", 0.1719, 0.1659, 0.0107], ["N", 0.3237, 0.4934, 0.0152], ["N", 0.4985, 0.8472, 0.0132], ["N", 0.5063, 0.3462, 0.0121], ["N", 0.6676, 0.6664, 0.0168], ["N", 0.8253, 0.9917, 0.0101], ["N", 0.6657, 0.1727, 0.0131], ["N", 0.8397, 0.5061, 0.0144], ["N", 0.0005, 0.8352, 0.0141], ["N", 0.9921, 0.3288, 0.0132], ["Ga", 0.1685, 0.6672, 0.0545], ["Ga", 0.332, 0.9991, 0.0571], ["Ga", 0.1674, 0.1663, 0.0537], ["Ga", 0.3316, 0.4988, 0.0556], ["Ga", 0.4996, 0.8356, 0.0549], ["Ga", 0.5018, 0.336, 0.0545], ["Ga", 0.6674, 0.6668, 0.0566], ["Ga", 0.8321, 0.9986, 0.0533], ["Ga", 0.6675, 0.1679, 0.0544], ["Ga", 0.8342, 0.5007, 0.055], ["Ga", 0.0003, 0.8341, 0.0548], ["Ga", 0.9985, 0.3327, 0.0544], ["N", 0.0, 0.5, 0.0685], ["N", 0.1667, 0.8333, 0.0685], ["N", 0.0, 0.0, 0.0685], ["N", 0.1667, 0.3333, 0.0685], ["N", 0.3333, 0.6667, 0.0685], ["N", 0.3333, 0.1667, 0.0685], ["N", 0.5, 0.5, 0.0685], ["N", 0.6667, 0.8333, 0.0685], ["N", 0.5, 0.0, 0.0685], ["N", 0.6667, 0.3333, 0.0685], ["N", 0.8333, 0.6667, 0.0685], ["N", 0.8333, 0.1667, 0.0685], ["Ga", 0.0, 0.5, 0.1099], ["Ga", 0.1667, 0.8333, 0.1099], ["Ga", 0.0, 0.0, 0.1099], ["Ga", 0.1667, 0.3333, 0.1099], ["Ga", 0.3333, 0.6667, 0.1099], ["Ga", 0.3333, 0.1667, 0.1099], ["Ga", 0.5, 0.5, 0.1099], ["Ga", 0.6667, 0.8333, 0.1099], ["Ga", 0.5, 0.0, 0.1099], ["Ga", 0.6667, 0.3333, 0.1099], ["Ga", 0.8333, 0.6667, 0.1099], ["Ga", 0.8333, 0.1667, 0.1099], ["N", 0.1667, 0.6667, 0.1235], ["N", 0.3333, 1.0, 0.1235], ["N", 0.1667, 0.1667, 0.1235], ["N", 0.3333, 0.5, 0.1235], ["N", 0.5, 0.8333, 0.1235], ["N", 0.5, 0.3333, 0.1235], ["N", 0.6667, 0.6667, 0.1235], ["N", 0.8333, 1.0, 0.1235], ["N", 0.6667, 0.1667, 0.1235], ["N", 0.8333, 0.5, 0.1235], ["N", 0.0, 0.8333, 0.1235], ["N", 1.0, 0.3333, 0.1235], ["Ga", 0.1667, 0.6667, 0.1649], ["Ga", 0.3333, 1.0, 0.1649], ["Ga", 0.1667, 0.1667, 0.1649], ["Ga", 0.3333, 0.5, 0.1649], ["Ga", 0.5, 0.8333, 0.1649], ["Ga", 0.5, 0.3333, 0.1649], ["Ga", 0.6667, 0.6667, 0.1649], ["Ga", 0.8333, 1.0, 0.1649], ["Ga", 0.6667, 0.1667, 0.1649], ["Ga", 0.8333, 0.5, 0.1649], ["Ga", 0.0, 0.8333, 0.1649], ["Ga", 1.0, 0.3333, 0.1649], ["N", 0.0, 0.5, 0.1784], ["N", 0.1667, 0.8333, 0.1784], ["N", 0.0, 0.0, 0.1784], ["N", 0.1667, 0.3333, 0.1784], ["N", 0.3333, 0.6667, 0.1784], ["N", 0.3333, 0.1667, 0.1784], ["N", 0.5, 0.5, 0.1784], ["N", 0.6667, 0.8333, 0.1784], ["N", 0.5, 0.0, 0.1784], ["N", 0.6667, 0.3333, 0.1784], ["N", 0.8333, 0.6667, 0.1784], ["N", 0.8333, 0.1667, 0.1784], ["Ga", 0.0, 0.5, 0.2198], ["Ga", 0.1667, 0.8333, 0.2198], ["Ga", 0.0, 0.0, 0.2198], ["Ga", 0.1667, 0.3333, 0.2198], ["Ga", 0.3333, 0.6667, 0.2198], ["Ga", 0.3333, 0.1667, 0.2198], ["Ga", 0.5, 0.5, 0.2198], ["Ga", 0.6667, 0.8333, 0.2198], ["Ga", 0.5, 0.0, 0.2198], ["Ga", 0.6667, 0.3333, 0.2198], ["Ga", 0.8333, 0.6667, 0.2198], ["Ga", 0.8333, 0.1667, 0.2198], ["N", 0.1667, 0.6667, 0.2334], ["N", 0.3333, 1.0, 0.2334], ["N", 0.1667, 0.1667, 0.2334], ["N", 0.3333, 0.5, 0.2334], ["N", 0.5, 0.8333, 0.2334], ["N", 0.5, 0.3333, 0.2334], ["N", 0.6667, 0.6667, 0.2334], ["N", 0.8333, 1.0, 0.2334], ["N", 0.6667, 0.1667, 0.2334], ["N", 0.8333, 0.5, 0.2334], ["N", 0.0, 0.8333, 0.2334], ["N", 1.0, 0.3333, 0.2334], ["H", 0.3333, 1.0, 0.255], ["H", 0.1667, 0.1667, 0.255], ["H", 0.3333, 0.5, 0.255], ["H", 0.5, 0.8333, 0.255], ["H", 0.6667, 0.6667, 0.255], ["H", 0.6667, 0.1667, 0.255], ["H", 0.8333, 0.5, 0.255], ["H", 0.0, 0.8333, 0.255], ["H", 1.0, 0.3333, 0.255], ["O", 0.6998, 0.3721, 0.9602], ["N", 0.1396, 0.8949, 0.8414], ["N", 0.6175, 0.9696, 0.9135], ["Nb", 0.2953, 0.8103, 0.7106], ["Sm", 0.8323, 0.9842, 0.8096], ["Sm", 0.1349, 0.5328, 0.6651], ["O", 0.7707, 0.3466, 0.8214], ["N", 0.5204, 0.2645, 0.7679], ["Sm", 0.0526, 0.2367, 0.8748], ["Sm", 0.9786, 0.903, 0.8784], ["Sm", 0.8072, 0.8651, 0.6651], ["O", 0.8321, 0.7949, 0.7941], ["O", 0.0067, 0.5556, 0.8405], ["O", 0.3502, 0.7751, 0.8682], ["O", 0.0284, 0.3171, 0.6886], ["O", 0.0036, 0.0037, 0.9581], ["O", 0.7917, 0.7486, 0.9097], ["O", 0.6742, 0.6383, 0.6757], ["O", 0.8457, 0.2495, 0.8861], ["Sm", 0.6979, 0.3027, 0.7385], ["Sm", 0.4826, 0.8286, 0.8307], ["O", 0.4911, 0.6141, 0.8277], ["N", 0.9243, 0.4219, 0.6368], ["Nb", 0.7062, 0.0406, 0.88], ["Sm", 0.809, 0.4336, 0.8682], ["Sm", 0.4697, 0.8736, 0.6482], ["O", 0.5574, 0.0882, 0.6293], ["O", 0.1424, 0.3541, 0.9616], ["O", 0.2357, 0.0634, 0.7781], ["O", 0.4798, 0.9814, 0.8006], ["N", 0.7438, 0.5336, 0.7371], ["Sm", 0.334, 0.4943, 0.9371], ["Sm", 0.6339, 0.6755, 0.8678], ["Sm", 0.2262, 0.0629, 0.9393], ["Sm", 0.3252, 0.963, 0.8739], ["O", 0.7711, 0.1529, 0.7213], ["N", 0.3558, 0.3408, 0.8041], ["O", 0.1886, 0.2247, 0.7389], ["Sm", 0.1854, 0.2524, 0.6746], ["Sm", 0.8115, 0.2232, 0.6733], ["Nb", 0.3046, 0.4901, 0.81], ["O", 0.4858, 0.5297, 0.9003], ["O", 0.6435, 0.3714, 0.9029], ["O", 0.7012, 0.9929, 0.6723], ["O", 0.1843, 0.4336, 0.7739], ["O", 0.4407, 0.1055, 0.9704], ["N", 0.1667, 0.4173, 0.8375], ["Sm", 0.6006, 0.1712, 0.9344], ["Sm", 0.982, 0.6209, 0.7362], ["N", 0.0413, 0.0085, 0.6842], ["O", 0.1746, 0.8599, 0.963], ["Sm", 0.6578, 0.6069, 0.7718], ["O", 0.0522, 0.6591, 0.782], ["O", 0.0199, 0.5386, 0.9624], ["O", 0.9038, 0.1756, 0.7841], ["O", 0.3367, 0.9672, 0.6819], ["Sm", 0.1983, 0.0509, 0.7195], ["Sm", 0.9696, 0.3603, 0.9349], ["O", 0.9988, 0.0702, 0.8405], ["Sm", 0.6412, 0.5191, 0.9361], ["O", 0.6864, 0.3381, 0.6852], ["O", 0.6012, 0.7292, 0.7422], ["N", 0.4146, 0.8563, 0.7417], ["Sm", 0.4154, 0.2988, 0.8895], ["Sm", 0.4735, 0.1967, 0.6577], ["Sm", 0.7884, 0.9254, 0.9372], ["O", 0.89, 0.0395, 0.8982], ["N", 0.5854, 0.4313, 0.6277], ["O", 0.1289, 0.88, 0.9064], ["Sm", 0.1234, 0.8897, 0.6545], ["Sm", 0.9625, 0.7165, 0.8195], ["Sm", 0.2038, 0.1101, 0.8242], ["O", 0.2777, 0.1282, 0.6331], ["O", 0.4428, 0.4594, 0.749], ["O", 0.3554, 0.4876, 0.689], ["Sm", 0.9854, 0.4235, 0.8009], ["O", 0.4068, 0.1096, 0.9104], ["N", 0.912, 0.8205, 0.6267], ["O", 0.3272, 0.6765, 0.7969], ["O", 0.8026, 0.1544, 0.9585], ["O", 0.8055, 0.6406, 0.8556], ["O", 0.5705, 0.0609, 0.8571], ["O", 0.1806, 0.1444, 0.89], ["O", 0.3786, 0.2427, 0.6949], ["Sm", 0.5534, 0.1943, 0.8152], ["O", 0.6175, 0.7886, 0.6319], ["O", 0.3957, 0.3322, 0.9412], ["N", 0.1792, 0.6148, 0.7141], ["O", 0.9175, 0.4055, 0.7529], ["Sm", 0.0022, 0.2618, 0.7423], ["O", 0.9779, 0.5408, 0.9033], ["Sm", 0.997, 0.7027, 0.9369], ["Sm", 0.2751, 0.8594, 0.7788], ["Sm", 0.6226, 0.9163, 0.7206], ["O", 0.2024, 0.3622, 0.6345], ["O", 0.8142, 0.682, 0.9639], ["Sm", 0.5505, 0.4688, 0.7083], ["Sm", 0.4703, 0.5617, 0.6485], ["O", 0.1591, 0.4248, 0.9046], ["O", 0.4036, 0.1817, 0.8492], ["O", 0.3279, 0.6447, 0.6335], ["O", 0.2534, 0.8378, 0.6268], ["O", 0.1646, 0.8465, 0.734], ["O", 0.0201, 0.6725, 0.6755], ["Nb", 0.355, 0.273, 0.7681], ["Sm", 0.3473, 0.5949, 0.7408], ["N", 0.5031, 0.6605, 0.9714], ["Sm", 0.1586, 0.5805, 0.8723], ["Sm", 0.8077, 0.5366, 0.6564], ["N", 0.7014, 0.8995, 0.8524], ["O", 0.4428, 0.7814, 0.6901]]}, "definitions": "The barrier for holes is the channel's valence edge less the insulator's, and that for electrons is the insulator's conduction edge less the channel's. By our own rule, the glass's valence edge passes over one filled level for every 20 anions, which in oxides usually puts it 0.2 to 0.7 eV under the highest, and with nitrogen can put it further. Its conduction edge passes over up to as many empty levels that are spread over fewer than ten atoms.", "run_times": ["r²SCAN and HSE06 on the channel's crystal in our DFT code (4 atoms): 11 s on 16 vCPUs (Intel Xeon).", "melt, quench and vibrations of the glass with PET-MAD, 6 runs (98 atoms): 893 to 1,673 s each on 4 vCPUs (Intel Xeon).", "r²SCAN relaxation of the glass in our DFT code, 6 runs (98 atoms): 257 to 866 s each on 16 vCPUs (AMD EPYC, Intel Xeon).", "levels of the glass in our DFT code, once with HSE06 and twice with dielectric-dependent PBE0, 6 runs (98 atoms): 407 to 1,509 s each on 16 vCPUs (Intel Xeon).", "melt and quench of the insulator on the channel with PET-MAD, 10 runs (279 atoms): 781 to 1,547 s each on 16 vCPUs (AMD EPYC, Intel Xeon).", "r²SCAN relaxation of the stack in our DFT code, 10 runs (369 atoms): 558 to 919 s each on 16 vCPUs (AMD EPYC, Intel Xeon)."]}